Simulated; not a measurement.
{"series": "A molecule parts over two of the surface's atoms (the etchant: Cl₂; the proton's relay: none; the surface: bare InP(110); the atoms to which its halves are drawn: In and P; the earlier steps' gas: Cl₂)", "what_changes": "the number of earlier steps on that atom", "about": "These values are gathered from the members' own records, and the series may have further members that aren't given here. A pair of members is compared in the methods that have both. The methods disagree on it if two put it in opposite orders, each by more than any stated margin, and it's otherwise too close to tell if one is within that margin. Signs are counted likewise. A percentage is null where the mean size is within the margin. Agreement between methods doesn't show that they're right.", "quantities": [{"quantity": "the reaction energy, in eV", "methods_and_checks": ["Plane-wave PAW DFT on slabs in the DFT code, with no zero-point terms. A learned potential proposed the structures, r²SCAN+rVV10 converged them, and any other method is a single point on those. This sort of step hasn't been checked against measurements. Where 17 saddles from the same search were set against experiments, mostly for small molecules on silicon and metals, r²SCAN+rVV10's energy from the gas was off by 0.38 eV on average (70% of their mean size), and too low in 16. RPBE has no dispersion term, so can put a state that dispersion binds, as it does a large adsorbed molecule, far too high. The methods' agreement is therefore also counted without it."], "members": [{"member": "1", "note": "Its own record lists a doubt. On its path the gas has already split at other atoms by the path's start, at -2.97 eV in r²SCAN+rVV10, and the way on to the named cation is uphill. In its path's product the new halogen also bridges to a second cation, In50. Its path ends as *InCl–Cl + Cl (on 1 P), where Cl63 is shared with In50.", "r²SCAN+rVV10": -2.48, "HSE06-D3(BJ)": -2.31, "rev-vdW-DF2": -2.27, "RPBE": -1.61, "ωB97M-V": -2.41}, {"member": "2", "note": "Its own record lists a doubt. It counts from a form of the surface 0.20 eV below the prepared one. On its path the gas has already split at other atoms by the path's start, at -3.53 eV in r²SCAN+rVV10, and the way on to the named cation is uphill. In its path's product the new halogen also bridges to a second cation, In51. Its path ends as *InCl₂–Cl + Cl (on 1 P), where Cl65 is shared with In51.", "r²SCAN+rVV10": -2.75, "HSE06-D3(BJ)": -2.71, "rev-vdW-DF2": -2.56, "RPBE": -2.14, "ωB97M-V": -2.8}], "agreement": {"margin": 0.03, "all methods but RPBE": {"on_each_member's_sign": {"agree": 2, "disagree": 0}, "on_each_pair's_order": {"agree": 1, "disagree": 0}}, "all methods": {"on_each_member's_sign": {"agree": 2, "disagree": 0}, "on_each_pair's_order": {"agree": 1, "disagree": 0}}, "HSE06-D3(BJ) against r²SCAN+rVV10": {"on_each_member's_sign": {"agree": 2, "disagree": 0}, "on_each_pair's_order": {"agree": 1, "disagree": 0}, "mean_difference": 0.105, "mean_absolute_difference_as_percent_of_the_mean_size": 4.0, "mean_absolute_difference_in_changes_between_members_as_percent_of_their_mean_size": 48.1}, "rev-vdW-DF2 against r²SCAN+rVV10": {"on_each_member's_sign": {"agree": 2, "disagree": 0}, "on_each_pair's_order": {"agree": 1, "disagree": 0}, "mean_difference": 0.2, "mean_absolute_difference_as_percent_of_the_mean_size": 7.6, "mean_absolute_difference_in_changes_between_members_as_percent_of_their_mean_size": 7.4}, "ωB97M-V against r²SCAN+rVV10": {"on_each_member's_sign": {"agree": 2, "disagree": 0}, "on_each_pair's_order": {"agree": 1, "disagree": 0}, "mean_difference": 0.01, "mean_absolute_difference_as_percent_of_the_mean_size": 2.3, "mean_absolute_difference_in_changes_between_members_as_percent_of_their_mean_size": 44.4}, "RPBE against r²SCAN+rVV10": {"on_each_member's_sign": {"agree": 2, "disagree": 0}, "on_each_pair's_order": {"agree": 1, "disagree": 0}, "mean_difference": 0.74, "mean_absolute_difference_as_percent_of_the_mean_size": 28.3, "mean_absolute_difference_in_changes_between_members_as_percent_of_their_mean_size": 96.3}}}]}